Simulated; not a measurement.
{"formula": "NiCu", "space_group": "P6_3/mmc", "property": "phonon spectrum", "method": {"name": "harmonic phonons by finite displacements in r²SCAN", "program": "The DFT code for the forces and phonopy 4.13 for the interpolation, with our own scripts for the force constants and sums", "known_error": "In our tests on crystals that r²SCAN makes magnetic metals, the highest optical frequency at Γ, without any longitudinal shift, was typically 4% from the measured one and at worst 19% (12 crystals), but it gave a stable ferromagnet (hcp Co) a large imaginary mode in two programs."}, "notes": ["The force constants are from frozen waves at 14 distinct wavevectors, on a superlattice that is at least 14 Å across.", "The electrons are smeared by 0.15 eV, which weakens any anomaly that comes from the Fermi surface.", "The sums over the modes are given whether or not the crystal survives to each temperature, and leave out anharmonicity, thermal expansion, the electrons' part and the spins' part.", "The k-points can move a metal's low modes far: in our tests a denser mesh raised one by half in one metal, and made a large imaginary one real in another.", "The spectrum is that of this magnetic state, and weak moments that the real metal lacks could hide an instability.", "An instability that the Fermi surface causes between the calculated wavevectors could be missed, as could a weak one to a uniform strain.", "The Debye temperature is that of a Debye spectrum with the same mean frequency, and can lie far from the usual one, which rests on the sound waves.", "The dispersion's lines are in the reciprocal axes of the conventional cell, and run from Γ up to the wave that doubles the primitive cell. A point with * is interpolated, which is least sure for the lowest branches, and can make a real mode imaginary."], "caution": "The crystal's structure or ground state is in some doubt; see the notes after the results.", "structure": {"cell": {"a": 2.478, "c": 8.193}, "sites": [["Ni", "2c", "1/3", "2/3", 0.25], ["Cu", "2a", 0, 0, 0]], "relaxed_in": "r²SCAN", "starting_structure": "a calculated one from the Alexandria database"}, "values": {"has_imaginary_modes": false, "highest_frequency_cm-1": 290, "optical_frequencies_at_gamma_cm-1": [90, 90, 91, 91, 128, 128, 210, 218, 289], "frequencies_at_zone_boundary_cm-1": {"A": [49, 49, 49, 49, 118, 118, 118, 118, 119, 119, 271, 271], "M": [136, 149, 160, 169, 179, 202, 209, 218, 252, 263, 282, 290], "L": [148, 148, 158, 158, 195, 195, 207, 207, 266, 266, 283, 283]}, "dispersion_cm-1": {"(ζ, 0, 0)": {"ζ = 0": [0, 0, 0, 90, 90, 91, 91, 128, 128, 210, 218, 289], "ζ = 1/8*": [47, 56, 105, 109, 115, 130, 135, 144, 165, 214, 221, 282], "ζ = 1/4*": [94, 97, 135, 146, 162, 171, 176, 196, 217, 240, 242, 266], "ζ = 3/8*": [126, 134, 160, 162, 171, 194, 194, 238, 243, 251, 272, 277], "ζ = 1/2": [136, 149, 160, 169, 179, 202, 209, 218, 252, 263, 282, 290]}, "(ζ, ζ, 0)": {"ζ = 0": [0, 0, 0, 90, 90, 91, 91, 128, 128, 210, 218, 289], "ζ = 1/6": [105, 131, 156, 156, 168, 178, 194, 216, 225, 247, 248, 259], "ζ = 1/4*": [148, 152, 179, 186, 195, 198, 224, 237, 237, 256, 261, 269], "ζ = 1/3": [132, 186, 186, 189, 201, 201, 207, 245, 246, 246, 254, 254], "ζ = 1/2": [136, 149, 160, 169, 179, 202, 209, 218, 252, 263, 282, 290]}, "(0, 0, ζ)": {"ζ = 0": [0, 0, 0, 90, 90, 91, 91, 128, 128, 210, 218, 289], "ζ = 1/8*": [13, 13, 31, 81, 81, 99, 99, 128, 128, 194, 233, 288], "ζ = 1/4*": [25, 25, 61, 71, 71, 106, 106, 126, 126, 171, 248, 285], "ζ = 3/8*": [37, 37, 60, 60, 91, 113, 113, 122, 122, 146, 261, 279], "ζ = 1/2": [49, 49, 49, 49, 118, 118, 118, 118, 119, 119, 271, 271]}}, "density_of_states": {"bin_width_cm-1": 20, "percent_of_modes": [0, 0, 1, 1, 2, 4, 8, 15, 10, 13, 11, 9, 12, 12, 2]}, "mean_frequency_cm-1": 194, "mean_frequency_by_element_cm-1": {"Ni": 197, "Cu": 191}, "debye_temperature_of_the_mean_frequency_K": 371, "widest_gap_cm-1": 0, "zero_point_energy_meV_per_atom": 36.0, "vibrational_free_energy_meV_per_atom": {"50 K": 36, "100 K": 34, "200 K": 19, "298 K": -6, "600 K": -125, "1000 K": -342}, "vibrational_entropy_J_per_K_mol_atoms": {"50 K": 1.5, "100 K": 7.5, "200 K": 19.9, "298 K": 28.8, "600 K": 45.5, "1000 K": 58.1}, "isochoric_heat_capacity_J_per_K_mol_atoms": {"50 K": 4.3, "100 K": 13.7, "200 K": 21.1, "298 K": 23.1, "600 K": 24.5, "1000 K": 24.8}, "isochoric_specific_heat_at_298_K_J_per_g_K": 0.378, "mean_on_site_force_constant_N_per_m": {"Ni": 143, "Cu": 148}, "rms_displacement_along_one_axis_at_298_K_Å": {"Ni": 0.07, "Cu": 0.071}, "rms_displacement_along_one_axis_at_0_K_Å": {"Ni": 0.04, "Cu": 0.04}, "rms_displacement_by_axis_at_298_K_Å": {"Ni": {"c": 0.069, "perpendicular to c": 0.07}, "Cu": {"c": 0.072, "perpendicular to c": 0.07}}}, "measured": ["Measured on Cu0.5Ni0.5 (alloy, Fm-3m): heat capacity 24 J/(mol K) (nominal 50/50 alloy)."], "ground_state": {"method": "r²SCAN", "program": "dft", "energy_above_hull_meV_per_atom": 49, "magnetic_order": "antiferromagnetic", "kind_of_order_is_decided_in_this_method": false}, "notes_on_the_results": {"notes": ["The zone's boundary is listed only where a wave doubles the cell. The softest mode there has 52% of its kinetic energy on Cu and 48% on Ni, and moves the atoms mostly perpendicular to c.", "The spectrum has no gap wider than 6 cm⁻¹.", "The forces are those of its calculated antiferromagnetic order at 0 K.", "The remaining notes are on the crystal's structure and ground state.", "Another structure of this formula, one from the Materials Project in space group R-3m, lies 10 meV per atom below the crystal.", "The magnetic order is undecided, since the lowest states are too close to rank with confidence. DFT often gives a metal weak moments that the real one lacks, so this one's may not be real."]}, "run_times": {"this_property": ["r²SCAN single point (4 atoms, 4,608 k-points, spin-polarised): 62 s on 4 vCPUs (AMD EPYC).", "r²SCAN single point, 34 runs (spin-polarised): from 60 s (4 atoms, 4,608 k-points) to 10 min (24 atoms, 768 k-points) on 16 vCPUs (AMD EPYC), summing to 3.5 h.", "phonopy, phonon spectrum and thermal properties from given force constants (4 atoms): 2 s on 4 vCPUs (AMD EPYC).", "phonopy, phonon density of states from given force constants (4 atoms): 2 s on 4 vCPUs (AMD EPYC).", "phonopy, phonon dispersion from given force constants (4 atoms): 2 s on 4 vCPUs (AMD EPYC).", "Together these used 55 vCPU-hours."]}}